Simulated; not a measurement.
{"formula": "CaLa2Se4", "space_group": "Fd-3m", "property": "band gap under pressure", "method": {"name": "r²SCAN+rVV10, from cells of slightly less and more volume with the shape and atoms relaxed, at 0 K", "program": "dft", "known_error": "In our tests of r²SCAN on nine mostly stiff crystals without moments, the gap's dE/d ln V was on average 1.0 eV from the measured one and its dE/dP 7 meV per GPa, though a soft crystal's error per GPa can be many times that."}, "notes": ["The remaining notes are on the crystal's structure and ground state.", "The gap in r²SCAN+rVV10 is typically 20 to 30% too narrow, by our tests."], "caution": "The crystal's structure or ground state is in some doubt; see the notes after the results.", "values": {"gap_slope_with_pressure_meV_per_GPa": -31.8, "gap_slope_with_log_volume_eV": 1.49, "least_direct_gap_slope_with_log_volume_eV": 1.18, "hydrostatic_bulk_modulus_GPa": 46.9}, "structure": {"origin_choice": 2, "cell": {"a": 12.397}, "sites": [["La", "16c", 0, 0, 0], ["Ca", "8b", 0.375, 0.375, 0.375], ["Se", "32e", 0.2423, 0.2423, 0.2423]], "relaxed_in": "r²SCAN+rVV10", "starting_structure": "a guess, made by putting other elements into a known structure and scaling its cell"}, "ground_state": {"method": "r²SCAN+rVV10", "program": "dft", "energy_above_hull_meV_per_atom": 149, "band_gap_eV": 2.59, "magnetic_order": "none"}, "notes_on_the_results": {"notes": ["With 2% less and more volume (steps of 0.02 in ln V), and the shape and atoms relaxed, the pressure changes by +0.98 and −0.90 GPa, which is a bulk modulus of 46.9 GPa.", "The r²SCAN+rVV10 gap changes by −31 meV when squeezed and by +29 meV when stretched, so dE/d ln V is 1.49 eV and dE/dP is −31.8 meV per GPa.", "The least direct gap changes by −24 meV when squeezed and by +23 meV when stretched, so its dE/d ln V is 1.18 eV and its dE/dP is −25.2 meV per GPa.", "The remaining notes are on the crystal's structure and ground state.", "Another structure of this formula, one built by analogy with a form of SrLa₂Se₄, in space group I-42d, lies 143 meV per atom below the crystal."]}, "run_times": {"this_property": ["r²SCAN+rVV10 relaxation in a fixed cell, 3 runs (14 atoms, 5×5×5 k-mesh): from 10 s (1 step) to 20 s (3 steps) on 16 vCPUs (Intel Xeon), summing to 41 s.", "r²SCAN+rVV10 single point with band energies, 3 runs (14 atoms, 3×3×3 k-mesh, bands at 9 k-points): 19 s each on 4 vCPUs (Intel Xeon), summing to 57 s.", "Together these used 15 vCPU-minutes."]}}